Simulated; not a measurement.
{"formula": "ZrAuGaSn", "space_group": "Pmmm", "property": "electric field gradients and quadrupole couplings", "method": {"name": "r²SCAN", "program": "dft", "known_error": "These runs use's own PAW data, which differ from the ground state's."}, "notes": ["The gradients are for atoms at rest. Vzz is the tensor's principal value of largest size. A coupling is the size of eQVzz/h, for the isotope's tabulated quadrupole moment Q (Stone, IAEA, INDC(NDS)-0833, 2021).", "Spin–orbit coupling is left out, which can move the gradients at and beside Au and Sn. In our tests it moved some heavy elements' by next to nothing, and Bi's in Bi₂Se₃ by over half.", "The remaining notes are on the crystal's structure and ground state.", "r²SCAN puts grey tin, the reference for Sn, about 0.1 eV per atom too far below white tin, the metal (against the real difference in Mehl et al., arXiv:2010.07168). So a metal's formation energy can be about 0.1 eV too high for each Sn atom, as our fit to measured intermetallics also finds, with a wide scatter. That changes its energy above the hull only where elemental Sn is a competing phase."], "caution": "Some of these results are doubtful; see the notes after them.", "structure": {"cell": {"a": 4.061, "b": 4.245, "c": 4.472}, "sites": [["Zr", "1a", 0, 0, 0], ["Au", "1g", 0, 0.5, 0.5], ["Ga", "1f", 0.5, 0.5, 0], ["Sn", "1d", 0.5, 0, 0.5]], "relaxed_in": "r²SCAN", "starting_structure": "a calculated one from the Alexandria database"}, "values": {"sites": {"Zr": {"Vzz_1e21_V_per_m2": -2.39, "asymmetry": 0.25, "isotope": "91Zr", "quadrupole_coupling_size_MHz": 10.2, "highest_NQR_line_MHz": 3.02}, "Au": {"Vzz_1e21_V_per_m2": 15.6, "asymmetry": 0.11, "Vzz_axis": "along a", "isotope": "197Au", "quadrupole_coupling_size_MHz": 206, "highest_NQR_line_MHz": 103}, "Ga": {"Vzz_1e21_V_per_m2": 10.0, "asymmetry": 0.28, "isotope": "69Ga", "quadrupole_coupling_size_MHz": 41.5, "highest_NQR_line_MHz": 21.0}, "Sn": {"Vzz_1e21_V_per_m2": 19.6, "asymmetry": 0.08}}}, "ground_state": {"method": "r²SCAN", "program": "dft", "energy_above_hull_meV_per_atom": 81, "magnetic_order": "none"}, "notes_on_the_results": {"notes": ["By Löwdin's projections in the DFT code, Au's d orbitals hold 9.61 electrons, and dxy + dx²−y² − (dxz + dyz)/2 − dz² is −0.03, with z along the axis of Vzz. These counts move charge from anions to cations, so they compare only between sites with like neighbours, and to about 0.03 electron. A positive imbalance makes Vzz more positive, but uneven p orbitals, which aren't counted, often outweigh it.", "The gradient at Au is less sure than the known error says. Those of linear gold(I) were 11 to 38% too small, and those of square-planar gold(III) up to 1.9 mm/s off, most of all where the measured one is near zero.", "At Zr, Ga and Sn, a coarser mesh of k-points may change the gradient by up to a quarter, or by 0.04 × 10²¹ V/m² where it is small."]}, "run_times": {"this_property": ["r²SCAN single point with electric field gradients (4 atoms, 12,920 k-points): 5.2 min on 4 vCPUs (Intel Xeon).", "r²SCAN single point with electric field gradients on a coarser k-mesh as a check (4 atoms, 5,040 k-points): 51 s on 4 vCPUs (Intel Xeon).", "r²SCAN single point (4 atoms, 2,560 k-points): 32 s on 4 vCPUs (AMD EPYC).", "Together these used 26 vCPU-minutes."]}}